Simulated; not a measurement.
{"material": "BaTiO₃/SrTiO₃ on SrTiO₃(001)", "family": "junctions of perovskite oxides", "design": {"substrate": "SrTiO3", "face": "001", "first": "BaTiO3", "second": "SrTiO3"}, "junction": "BaTiO₃/SrTiO₃ on SrTiO₃(001)", "structure": "perovskite", "substrate": "SrTiO₃", "face": "(001)", "method": {"program": "dft", "version": "0.2.0 for most permittivities and relaxations of superlattices", "settings": "PAW at 520 eV. Each layer is relaxed in r²SCAN as a strained bulk crystal. Its band edges are those of a dielectric-dependent hybrid, which is PBE0 with its share of exact exchange set once to the inverse of the layer's electronic permittivity in r²SCAN. r²SCAN adds the shifts from a finer k-mesh and from spin–orbit coupling. The potentials at the atoms of an r²SCAN superlattice line up the two layers, whose middles are held while the interfaces relax, and the barriers are the mean of its two interfaces'."}, "check_against_measurements": {"summary": "The barrier for holes was compared with five measured junctions (Schafranek et al., 2011; Treske et al., 2015; Baniecki et al., 2017; Kim et al., 2019; Hoffmann et al., 2026), which are too few for a verdict. Two of the five are photoemission values that their authors think 0.3 and 0.4 eV too small, and two more junctions were left out since laboratories disagree. Its mean error was 0.58 eV in a value, more than the measured values' mean size of 0.34 eV, and 0.43 eV in a change between two junctions, which beats predicting no change (0.73 eV) only through one of the five. Two barriers calculated as 1.1 eV were measured as 0.16 and 0.30 eV, and one calculated as −0.54 eV as 0.15 eV. HSE06, which hadn't been chosen beforehand, did better on the same five, with 0.37 eV in a value and 0.16 eV in a change. The barrier for electrons did worse than predicting no change, with a mean error of 1.2 eV on six junctions, whose values were derived from valence offsets and gaps, or from tunnelling fits that their authors call underestimates (Kim et al., 2017 and 2019; Cho et al., 2021). Alloys and the gaps are unchecked.", "properties": {"barrier for holes": {"bar": "missed, with too few cases, an error in a change of 0.43 eV, against a bar of 0.35 and 0.73 for predicting no change, and an error in a value of 0.58 eV, against a bar of 0.17", "least_change_taken_as_resolved": "0.75 eV"}}, "failed": {"barrier for electrons": "an error in a change of 0.83 eV, against a bar of 0.13 and 0.27 for predicting no change"}}, "warnings": "An alloy is one small ordered cell, the interfaces are undoped, and the atoms don't vibrate. Whether a layer could be grown, or would relax its strain, separate or take another structure, is untested. Each bulk layer keeps a centre of inversion, so a ferroelectric is calculated unpolarised. The superlattice's free planes can polarise. In five junctions with a titanate, barring their moves in the plane changed the r²SCAN line-up by up to 0.05 eV. Relaxed in the DFT code's r²SCAN, eleven alloys' lattice constants lay from 0.1% below to 0.8% above the interpolated ones, so an alloy's strains can be out by that much. Two B cations in equal amounts are in rock-salt order, whose gap may be far from a random alloy's. The layers share an AO plane at one interface and a BO₂ plane at the other, and the barriers are the mean of the two. Those planes leave no charge even where the cations' valences differ, so any electron gas is left out.", "definitions": "The barrier for electrons is the second layer's conduction edge less the first's, and that for holes is the first's valence edge less the second's. Of the four methods, the last is the result, and the only one that the check against measurements speaks of. The substrate only sets the lattice in the plane. Strain is positive under tension, against a lattice that in an alloy is interpolated linearly between calculated ones.", "barriers_from_the_first_layer_into_the_second_eV": {"r²SCAN": {"electrons": 0.112, "holes": 0.037}, "HSE06": {"electrons": 0.156, "holes": 0.006}, "dielectric-dependent hybrid": {"electrons": 0.173, "holes": 0.07}, "that hybrid with spin–orbit coupling": {"electrons": 0.174, "holes": 0.069}}, "calculated_alignment": "between straddling and staggered, as one barrier is under 0.1 eV", "layers": [{"material": "BaTiO₃", "is_an_ordered_model_of_an_alloy": false, "strains_along_the_cell_vectors_in_the_plane_percent": [-2.21, -2.21], "principal_strains_in_the_plane_percent": [-2.21, -2.21], "strain_along_the_growth_percent": 1.7, "mean_bonds_A": {"Ti–O": 1.979}, "mean_B_O_B_angles_degrees": {"in the plane": 180.0, "across the plane": 180.0}, "electronic_permittivity_r2scan": 6.0, "share_of_exact_exchange": 0.167, "orbitals_of_the_edges_r2scan": {"valence": {"O 2p": 1.0}, "conduction": {"Ti 3d": 1.0}}, "gap_eV": {"r²SCAN": 2.156, "HSE06": 3.223, "dielectric-dependent hybrid": 3.214, "that hybrid with spin–orbit coupling": 3.203}, "structure_before_relaxing_A": {"symbols": ["O", "O", "O", "O", "O", "O", "O", "O", "O", "O", "O", "O", "Ti", "Ti", "Ti", "Ti", "Ba", "Ba", "Ba", "Ba"], "cell": [[5.524, 0.0, 0.0], [0.0, 5.524, 0.0], [0.0, 0.0, 8.095968]], "positions": [[1.2429, 1.5191, -0.202422], [4.0049, 1.2429, 0.202422], [1.5191, 4.2811, -0.202422], [4.2811, 4.0049, 0.202422], [0.276169, 0.0, 2.023992], [2.485831, 2.762, 2.023992], [1.2429, 1.5191, 4.250406], [4.0049, 1.2429, 3.845562], [1.5191, 4.2811, 4.250406], [4.2811, 4.0049, 3.845562], [-0.276169, 0.0, 6.071976], [3.038169, 2.762, 6.071976], [0.0, 0.0, 0.0], [2.762, 2.762, 0.0], [0.0, 0.0, 4.047984], [2.762, 2.762, 4.047984], [2.762, 0.0, 2.023992], [0.0, 2.762, 2.023992], [2.762, 0.0, 6.071976], [0.0, 2.762, 6.071976]]}, "structure_after_relaxing_A": {"symbols": ["O", "O", "O", "O", "O", "O", "O", "O", "O", "O", "O", "O", "Ti", "Ti", "Ti", "Ti", "Ba", "Ba", "Ba", "Ba"], "cell": [[5.524, 0.0, 0.0], [0.0, 5.524, 0.0], [0.0, 0.0, 8.123792]], "positions": [[1.380992, 1.381013, 8.123798], [4.142992, 1.380987, -5e-06], [1.381008, 4.143013, 8.123798], [4.143008, 4.142987, -5e-06], [5e-06, 1.4e-05, 2.030948], [2.761995, 2.762014, 2.030948], [1.380992, 1.381013, 4.061891], [4.142992, 1.380987, 4.061901], [1.381008, 4.143013, 4.061891], [4.143008, 4.142987, 4.061901], [5.523995, -1.4e-05, 6.092844], [2.762005, 2.761986, 6.092844], [0.0, 0.0, 0.0], [2.762, 2.762, 0.0], [0.0, 0.0, 4.061896], [2.762, 2.762, 4.061896], [2.76201, 2.3e-05, 2.030948], [-1e-05, 2.762023, 2.030948], [2.76199, -2.3e-05, 6.092844], [1e-05, 2.761977, 6.092844]]}}, {"material": "SrTiO₃", "is_an_ordered_model_of_an_alloy": false, "strains_along_the_cell_vectors_in_the_plane_percent": [0.0, 0.0], "principal_strains_in_the_plane_percent": [0.0, 0.0], "strain_along_the_growth_percent": -0.07, "mean_bonds_A": {"Ti–O": 1.955}, "mean_B_O_B_angles_degrees": {"in the plane": 174.8, "across the plane": 172.7}, "electronic_permittivity_r2scan": 5.65, "share_of_exact_exchange": 0.177, "orbitals_of_the_edges_r2scan": {"valence": {"O 2p": 0.995, "Ti 3d": 0.005}, "conduction": {"Ti 3d": 1.0}}, "gap_eV": {"r²SCAN": 2.306, "HSE06": 3.384, "dielectric-dependent hybrid": 3.457, "that hybrid with spin–orbit coupling": 3.447}, "structure_before_relaxing_A": {"symbols": ["O", "O", "O", "O", "O", "O", "O", "O", "O", "O", "O", "O", "Ti", "Ti", "Ti", "Ti", "Sr", "Sr", "Sr", "Sr"], "cell": [[5.524, 0.0, 0.0], [0.0, 5.524, 0.0], [0.0, 0.0, 7.812]], "positions": [[1.2429, 1.5191, -0.195303], [4.0049, 1.2429, 0.195303], [1.5191, 4.2811, -0.195303], [4.2811, 4.0049, 0.195303], [0.276196, 0.0, 1.953], [2.485804, 2.762, 1.953], [1.2429, 1.5191, 4.101303], [4.0049, 1.2429, 3.710697], [1.5191, 4.2811, 4.101303], [4.2811, 4.0049, 3.710697], [-0.276196, 0.0, 5.859], [3.038196, 2.762, 5.859], [0.0, 0.0, 0.0], [2.762, 2.762, 0.0], [0.0, 0.0, 3.906], [2.762, 2.762, 3.906], [2.762, 0.0, 1.953], [0.0, 2.762, 1.953], [2.762, 0.0, 5.859], [0.0, 2.762, 5.859]]}, "structure_after_relaxing_A": {"symbols": ["O", "O", "O", "O", "O", "O", "O", "O", "O", "O", "O", "O", "Ti", "Ti", "Ti", "Ti", "Sr", "Sr", "Sr", "Sr"], "cell": [[5.524, 0.0, 0.0], [0.0, 5.524, 0.0], [0.0, 0.0, 7.806598]], "positions": [[1.380011, 1.382032, 7.718395], [4.142011, 1.379968, 0.088204], [1.381989, 4.144032, 7.718395], [4.143989, 4.141968, 0.088204], [0.123908, 0.000296, 1.95165], [2.638092, 2.762296, 1.95165], [1.380011, 1.382032, 3.991503], [4.142011, 1.379968, 3.815095], [1.381989, 4.144032, 3.991503], [4.143989, 4.141968, 3.815095], [5.400092, -0.000296, 5.854949], [2.885908, 2.761704, 5.854949], [0.0, -0.0, -0.0], [2.762, 2.762, -0.0], [0.0, -0.0, 3.903299], [2.762, 2.762, 3.903299], [2.764419, -0.000317, 1.95165], [-0.002419, 2.761683, 1.95165], [2.759581, 0.000317, 5.854949], [0.002419, 2.762317, 5.854949]]}}], "superlattice": {"thicknesses_A": {"BaTiO₃": 22.3, "SrTiO₃": 25.4}, "atoms_held": [1, 3, 6, 8, 11, 14, 17, 20, 23, 26, 29, 31, 34, 36, 39, 42, 45, 48, 51, 53, 56, 59, 63, 66, 70, 73, 76, 79, 82, 85, 89, 92, 95, 98, 102, 105, 108, 111, 115, 118], "structure_before_relaxing_A": {"symbols": ["O", "O", "O", "O", "O", "O", "O", "O", "O", "O", "O", "O", "O", "O", "O", "O", "O", "O", "O", "O", "O", "O", "O", "O", "O", "O", "O", "O", "O", "O", "O", "O", "O", "Ti", "Ti", "Ti", "Ti", "Ti", "Ti", "Ti", "Ti", "Ti", "Ti", "Ti", "Ba", "Ba", "Ba", "Ba", "Ba", "Ba", "Ba", "Ba", "Ba", "Ba", "Ba", "O", "O", "O", "O", "O", "O", "O", "O", "O", "O", "O", "O", "O", "O", "O", "O", "O", "O", "O", "O", "O", "O", "O", "O", "O", "O", "O", "O", "O", "O", "O", "O", "O", "O", "O", "O", "O", "O", "O", "Ti", "Ti", "Ti", "Ti", "Ti", "Ti", "Ti", "Ti", "Ti", "Ti", "Ti", "Ti", "Ti", "Sr", "Sr", "Sr", "Sr", "Sr", "Sr", "Sr", "Sr", "Sr", "Sr", "Sr", "Sr", "Sr"], "cell": [[5.524, 0.0, 0.0], [0.0, 5.524, 0.0], [0.0, 0.0, 47.711872]], "positions": [[1.380992, 1.381013, 6e-06], [1.380992, 1.381013, 8.123798], [1.380992, 1.381013, 16.24759], [4.142992, 1.380987, 8.123787], [4.142992, 1.380987, 16.247579], [1.381008, 4.143013, 6e-06], [1.381008, 4.143013, 8.123798], [1.381008, 4.143013, 16.24759], [4.143008, 4.142987, 8.123787], [4.143008, 4.142987, 16.247579], [5e-06, 1.4e-05, 2.030948], [5e-06, 1.4e-05, 10.15474], [5e-06, 1.4e-05, 18.278532], [2.761995, 2.762014, 2.030948], [2.761995, 2.762014, 10.15474], [2.761995, 2.762014, 18.278532], [1.380992, 1.381013, 4.061891], [1.380992, 1.381013, 12.185683], [1.380992, 1.381013, 20.309475], [4.142992, 1.380987, 4.061901], [4.142992, 1.380987, 12.185693], [4.142992, 1.380987, 20.309485], [1.381008, 4.143013, 4.061891], [1.381008, 4.143013, 12.185683], [1.381008, 4.143013, 20.309475], [4.143008, 4.142987, 4.061901], [4.143008, 4.142987, 12.185693], [4.143008, 4.142987, 20.309485], [5.523995, 5.523986, 6.092844], [5.523995, 5.523986, 14.216636], [2.762005, 2.761986, 6.092844], [2.762005, 2.761986, 14.216636], [2.762005, 2.761986, 22.340428], [0.0, 0.0, -0.0], [0.0, 0.0, 8.123792], [0.0, 0.0, 16.247584], [2.762, 2.762, 8.123792], [2.762, 2.762, 16.247584], [0.0, 0.0, 4.061896], [0.0, 0.0, 12.185688], [0.0, 0.0, 20.30948], [2.762, 2.762, 4.061896], [2.762, 2.762, 12.185688], [2.762, 2.762, 20.30948], [2.76201, 2.3e-05, 2.030948], [2.76201, 2.3e-05, 10.15474], [2.76201, 2.3e-05, 18.278532], [5.52399, 2.762023, 2.030948], [5.52399, 2.762023, 10.15474], [5.52399, 2.762023, 18.278532], [2.76199, 5.523977, 6.092844], [2.76199, 5.523977, 14.216636], [1e-05, 2.761977, 6.092844], [1e-05, 2.761977, 14.216636], [1e-05, 2.761977, 22.340428], [1.380011, 1.382032, 24.203874], [1.380011, 1.382032, 32.010472], [1.380011, 1.382032, 39.81707], [4.142011, 1.379968, 24.380281], [4.142011, 1.379968, 32.186879], [4.142011, 1.379968, 39.993477], [4.142011, 1.379968, 0.088204], [1.381989, 4.144032, 24.203874], [1.381989, 4.144032, 32.010472], [1.381989, 4.144032, 39.81707], [4.143989, 4.141968, 24.380281], [4.143989, 4.141968, 32.186879], [4.143989, 4.141968, 39.993477], [4.143989, 4.141968, 0.088204], [0.123908, 0.000296, 26.243727], [0.123908, 0.000296, 34.050325], [0.123908, 0.000296, 41.856923], [2.638092, 2.762296, 26.243727], [2.638092, 2.762296, 34.050325], [2.638092, 2.762296, 41.856923], [1.380011, 1.382032, 28.28358], [1.380011, 1.382032, 36.090178], [1.380011, 1.382032, 43.896776], [4.142011, 1.379968, 28.107172], [4.142011, 1.379968, 35.91377], [4.142011, 1.379968, 43.720368], [1.381989, 4.144032, 28.28358], [1.381989, 4.144032, 36.090178], [1.381989, 4.144032, 43.896776], [4.143989, 4.141968, 28.107172], [4.143989, 4.141968, 35.91377], [4.143989, 4.141968, 43.720368], [5.400092, 5.523704, 22.340428], [5.400092, 5.523704, 30.147026], [5.400092, 5.523704, 37.953624], [5.400092, 5.523704, 45.760222], [2.885908, 2.761704, 30.147026], [2.885908, 2.761704, 37.953624], [2.885908, 2.761704, 45.760222], [0.0, 0.0, 24.292077], [0.0, 0.0, 32.098675], [0.0, 0.0, 39.905273], [2.762, 2.762, 24.292077], [2.762, 2.762, 32.098675], [2.762, 2.762, 39.905273], [2.762, 2.762, -0.0], [0.0, 0.0, 28.195376], [0.0, 0.0, 36.001974], [0.0, 0.0, 43.808572], [2.762, 2.762, 28.195376], [2.762, 2.762, 36.001974], [2.762, 2.762, 43.808572], [2.764419, 5.523683, 26.243727], [2.764419, 5.523683, 34.050325], [2.764419, 5.523683, 41.856923], [5.521581, 2.761683, 26.243727], [5.521581, 2.761683, 34.050325], [5.521581, 2.761683, 41.856923], [2.759581, 0.000317, 22.340428], [2.759581, 0.000317, 30.147026], [2.759581, 0.000317, 37.953624], [2.759581, 0.000317, 45.760222], [0.002419, 2.762317, 30.147026], [0.002419, 2.762317, 37.953624], [0.002419, 2.762317, 45.760222]]}, "structure_after_relaxing_A": {"symbols": ["O", "O", "O", "O", "O", "O", "O", "O", "O", "O", "O", "O", "O", "O", "O", "O", "O", "O", "O", "O", "O", "O", "O", "O", "O", "O", "O", "O", "O", "O", "O", "O", "O", "Ti", "Ti", "Ti", "Ti", "Ti", "Ti", "Ti", "Ti", "Ti", "Ti", "Ti", "Ba", "Ba", "Ba", "Ba", "Ba", "Ba", "Ba", "Ba", "Ba", "Ba", "Ba", "O", "O", "O", "O", "O", "O", "O", "O", "O", "O", "O", "O", "O", "O", "O", "O", "O", "O", "O", "O", "O", "O", "O", "O", "O", "O", "O", "O", "O", "O", "O", "O", "O", "O", "O", "O", "O", "O", "O", "Ti", "Ti", "Ti", "Ti", "Ti", "Ti", "Ti", "Ti", "Ti", "Ti", "Ti", "Ti", "Ti", "Sr", "Sr", "Sr", "Sr", "Sr", "Sr", "Sr", "Sr", "Sr", "Sr", "Sr", "Sr", "Sr"], "cell": [[5.524, 0.0, 0.0], [0.0, 5.524, 0.0], [0.0, 0.0, 47.711872]], "positions": [[1.380295, 1.381305, -0.045599], [1.380992, 1.381013, 8.123798], [1.379084, 1.381722, 16.247359], [4.142992, 1.380987, 8.123787], [4.142243, 1.38174, 16.249062], [1.380275, 4.143187, -0.045563], [1.381008, 4.143013, 8.123798], [1.379103, 4.142685, 16.24739], [4.143008, 4.142987, 8.123787], [4.142175, 4.142717, 16.249052], [0.008426, 0.000205, 2.038549], [5e-06, 1.4e-05, 10.15474], [0.000756, 0.00043, 18.27611], [2.752181, 2.762169, 2.038588], [2.761995, 2.762014, 10.15474], [2.756786, 2.762413, 18.275778], [1.380379, 1.381095, 4.06522], [1.380992, 1.381013, 12.185683], [1.389108, 1.370025, 20.33007], [4.142415, 1.381122, 4.059701], [4.142992, 1.380987, 12.185693], [4.128951, 1.371472, 20.31579], [1.380369, 4.143086, 4.065238], [1.381008, 4.143013, 12.185683], [1.388979, 4.155449, 20.329989], [4.142347, 4.143142, 4.059673], [4.143008, 4.142987, 12.185693], [4.128732, 4.154349, 20.315718], [5.52272, 5.524064, 6.095312], [5.523995, 5.523986, 14.216636], [2.76258, 2.762063, 6.095298], [2.762005, 2.761986, 14.216636], [2.77699, 2.76281, 22.295609], [-0.004771, 0.000446, -0.001157], [0.0, 0.0, 8.123792], [-0.000907, 0.000334, 16.246622], [2.762, 2.762, 8.123792], [2.760508, 2.762331, 16.246937], [0.000365, 0.000306, 4.062247], [0.0, 0.0, 12.185688], [-0.002674, 0.000832, 20.310298], [2.760488, 2.762304, 4.062272], [2.762, 2.762, 12.185688], [2.763193, 2.762837, 20.310672], [2.761526, 0.000243, 2.031752], [2.76201, 2.3e-05, 10.15474], [2.760176, 0.000485, 18.278714], [5.523174, 2.762242, 2.031774], [5.52399, 2.762023, 10.15474], [5.522395, 2.76248, 18.276845], [2.761935, 5.524089, 6.094277], [2.76199, 5.523977, 14.216636], [-0.000543, 2.762088, 6.094281], [1e-05, 2.761977, 14.216636], [-0.000425, 2.762823, 22.302483], [1.395447, 1.368319, 24.276073], [1.380011, 1.382032, 32.010472], [1.380119, 1.381751, 39.829829], [4.135654, 1.373771, 24.337263], [4.142011, 1.379968, 32.186879], [4.142116, 1.380084, 39.983341], [4.142327, 1.381259, -0.004933], [1.395263, 4.157324, 24.276192], [1.381989, 4.144032, 32.010472], [1.381774, 4.143738, 39.829797], [4.135254, 4.15247, 24.337056], [4.143989, 4.141968, 32.186879], [4.143722, 4.142165, 39.983331], [4.142197, 4.14339, -0.004892], [0.06486, 0.000663, 26.24072], [0.123908, 0.000296, 34.050325], [0.090794, 2.3e-05, 41.859305], [2.693693, 2.762784, 26.240655], [2.638092, 2.762296, 34.050325], [2.671276, 2.762042, 41.859248], [1.380103, 1.382071, 28.257031], [1.380011, 1.382032, 36.090178], [1.380269, 1.381701, 43.862627], [4.143337, 1.382222, 28.131633], [4.142011, 1.379968, 35.91377], [4.142299, 1.38065, 43.761487], [1.380188, 4.143009, 28.257115], [1.381989, 4.144032, 36.090178], [1.381329, 4.143622, 43.86254], [4.143386, 4.142761, 28.131623], [4.143989, 4.141968, 35.91377], [4.143242, 4.142734, 43.761449], [5.49654, 5.524704, 22.295652], [5.415571, 5.524278, 30.146921], [5.400092, 5.523704, 37.953624], [5.473481, 5.524168, 45.767052], [2.869726, 2.762242, 30.146921], [2.885908, 2.761704, 37.953624], [2.811672, 2.762276, 45.767099], [0.006311, 0.001009, 24.291445], [0.0, 0.0, 32.098675], [-0.003619, 6e-05, 39.905115], [2.759265, 2.763016, 24.291811], [2.762, 2.762, 32.098675], [2.765687, 2.762072, 39.905097], [2.765058, 2.762446, -0.001104], [-0.005067, 0.000529, 28.194195], [0.0, 0.0, 36.001974], [0.004372, -0.000121, 43.810697], [2.766759, 2.762529, 28.19429], [2.762, 2.762, 36.001974], [2.757099, 2.761884, 43.810657], [2.762862, 5.524742, 26.232625], [2.764419, 5.523683, 34.050325], [2.762846, 5.523782, 41.860586], [5.525555, 2.762695, 26.245925], [5.521581, 2.761683, 34.050325], [5.523212, 2.761737, 41.860676], [2.762355, 0.000754, 22.293734], [2.75864, 0.000425, 30.142759], [2.759581, 0.000317, 37.953624], [2.76242, 0.00023, 45.765391], [0.002979, 2.762428, 30.144107], [0.002419, 2.762317, 37.953624], [-0.001092, 2.762201, 45.765447]]}}, "run_times": ["r²SCAN relaxation of a strained layer in the DFT code, 2 runs (20 atoms): 35 to 36 s each on 16 vCPUs (Intel Xeon).", "r²SCAN bands and permittivity of a strained layer in the DFT code (20 atoms): 29 s on 16 vCPUs (AMD EPYC).", "r²SCAN, HSE06, dielectric-dependent hybrid and spin–orbit levels of a strained layer in the DFT code, 2 runs (20 atoms): 61 to 81 s each on 16 vCPUs (AMD EPYC).", "r²SCAN relaxation of a strained layer in the DFT code, 2 runs (20 atoms): 23 to 38 s each on 16 vCPUs (AMD EPYC).", "r²SCAN bands and permittivity of a strained layer in the DFT code (20 atoms): 263 s on 16 vCPUs (AMD EPYC).", "r²SCAN relaxation of the superlattice (120 atoms): 299 s on 16 vCPUs (Intel Xeon)."]}